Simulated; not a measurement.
{"formula": "Rb2Nd2PaSe6", "space_group": "C2/m", "property": "relaxed structure and formation energy", "method": {"name": "r²SCAN+rVV10", "program": "our DFT code", "known_error": "On compounds of Pa to Cm in our tests, with or without rVV10, it missed over 50 measured formation enthalpies by 0.07 to 0.08 eV per atom and 147 volumes by 2.2% on average. Its competing phases and elements may have used any of our builds. Put on one zero, their energies agreed within 0.13 meV per atom in nine of ten, but about one magnetic run in fifty ended in another state."}, "notes": ["A learned potential took the relaxation's first steps, and DFT finished it. No distortion of lower symmetry was looked for, except any that an order of spins or orbitals brings, so the crystal may be unstable against one.", "The values with spin–orbit coupling rest on a further run, with no atom moved and the spins started along c. All the others leave it out. With Pa to Cm we haven't tested the coupling's effect on the formation energy against measurement, and it can differ much between functionals and between programs.", "The hull is built from a list of measured and predicted phases of these elements, in the same method. Most of those were relaxed by a learned potential and then loosely by DFT, which in a few left the potential's cell as it was.", "A label such as Se1 counts that element's sites, in the structure's order.", "The formation energy is relative to bcc Rb, double hcp Nd, tetragonal Pa and trigonal Se.", "Our list of phases has no other structure of this formula, so none was compared.", "Few compounds of Pa have been made, so a missing competing phase is likelier than usual.", "Nd is calculated as trivalent, with its 4f electrons held in the core, so their moment and levels are left out. Its PAW file is pslibrary's, regenerated with an added f projector that was set by agreement with VASP.", "Holding 4f in the core leaves false steps in formation energy from one lanthanide to the next. The energy above the hull mostly cancels these steps. A frozen 4f shell overstates the lanthanides' contraction. In our r²SCAN tests against measured cells, insulators' volumes were typically 2% too large with Pr or Nd and 1 to 2% too small with Dy to Tm, against 0.5% too large with Y, La or Lu.", "A partly filled 5f shell has several states in r²SCAN, and a calculation can end in one that is up to 0.1 eV per atom above the lowest, with another gap and another ranking of the magnetic orders.", "The moments on protactinium are the spins alone, without the orbital moment, which opposes the spin and is usually as large or larger. The real moments on protactinium, and their order, may be quite different, or they may vanish.", "Protactinium has no stable isotope, so this crystal is radioactive.", "In our tests on compounds of Th, Pa and U, spin–orbit coupling's change in the formation energy was up to 0.08 eV per atom more positive in VASP than in our DFT code.", "With spin–orbit coupling a gap in r²SCAN+rVV10 is usually too narrow, so it needn't be nearer the real one than the gap without.", "Its values with spin–orbit coupling are our DFT code's without it, plus the changes that VASP finds in r²SCAN, since our DFT code can't add it with our PAW files that hold 4f electrons in the core.", "r²SCAN+rVV10 can choose the wrong magnetic order, or give one to a crystal that really has none."], "caution": "Some of these results are doubtful; see the notes after them.", "values": {"formation_energy_eV_per_atom": -1.908, "energy_above_hull_meV_per_atom": 14, "band_gap_eV": 0.7, "gap_is_direct": false, "least_direct_gap_eV": 0.73, "density_g_per_cm3": 5.09, "volume_Å3_per_atom": 34.54, "magnetic_order_without_4f_moments": "ferromagnetic", "kind_of_order_is_decided_in_this_method": false, "net_moment_without_4f_moments_μB_per_formula_unit": 1.0, "formation_energy_with_spin_orbit_eV_per_atom": -1.895, "band_gap_with_spin_orbit_eV": 0.59, "dimensions_of_bonding": 3, "is_polar": false, "nearest_neighbours_Å": {"Pa–Se": 2.87, "Nd–Se": 2.96, "Rb–Se": 3.44}, "neighbours": {"Rb": "6 Se (2 at 3.44, 2 at 3.45 and 2 at 3.47 Å) [RbSe₆ octahedron, angles 74 to 104°]", "Nd": "6 Se (4 at 2.96 and 2 at 2.97 Å) [NdSe₆ octahedron, angles 84 to 94°]", "Pa": "6 Se (2 at 2.87 and 4 at 2.88 Å) [PaSe₆ octahedron]", "Se1": "1 Pa at 2.87 Å, 2 Nd at 2.96 Å and 2 Rb at 3.44 Å", "Se2": "1 Pa at 2.88 Å, 2 Nd at 2.96 and 2.97 Å and 2 Rb at 3.45 and 3.47 Å"}, "lowest_mixture_of_other_formulas": [{"formula": "RbNdSe2", "space_group": "R-3m", "share_of_atoms": 0.485, "formation_energy_eV_per_atom": -2.024, "structure_is_from": "the Materials Project"}, {"formula": "Rb2Pa2Se5", "space_group": "Cmce", "share_of_atoms": 0.273, "formation_energy_eV_per_atom": -1.65, "structure_is_from": "Alexandria"}, {"formula": "Nd2PaSe5", "space_group": "Pnma", "share_of_atoms": 0.242, "formation_energy_eV_per_atom": -2.027, "structure_is_by_analogy": true}], "energy_above_that_mixture_meV_per_atom": 14}, "structure": {"cell": {"a": 7.408, "b": 12.778, "c": 8.409, "beta": 107.37}, "sites": [["Rb", "4g", 0, 0.1695, 0], ["Nd", "4h", 0, 0.3338, 0.5], ["Pa", "2c", 0, 0, 0.5], ["Se", "4i", 0.2554, 0, 0.3019], ["Se", "8j", 0.2291, 0.1621, 0.6985]], "relaxed_in": "r²SCAN+rVV10", "before_relaxation": {"source": "a calculated one from the Alexandria database", "space_group": "C2/m", "cell": {"a": 7.463, "b": 12.842, "c": 8.58, "beta": 107.16}, "sites": [["Rb", "4g", 0, 0.1695, 0], ["Nd", "4h", 0, 0.3337, 0.5], ["Pa", "2c", 0, 0, 0.5], ["Se", "4i", 0.2539, 0, 0.3058], ["Se", "8j", 0.2268, 0.1613, 0.6948]]}}, "notes_on_the_results": {"notes": ["Through its 6 Se, Nd shares edges with 3 Nd and 3 Pa. Through its 6 Se, Pa shares edges with 6 Nd. That count leaves out Rb.", "The magnetic order is undecided, since the lowest states are too close to rank with confidence.", "The band gap is indirect, from Γ to the zone-boundary point k = (0, 1, 0). Both edges of the gap belong to the majority spin. The least direct gap within one spin lies at the zone-boundary point k = (0, 1, 0). r²SCAN puts the filled 5f levels of protactinium too high and the empty ones too low, so the real gap may be much wider than r²SCAN's. Here k is in the reciprocal axes of the conventional cell.", "In VASP's r²SCAN, the gap with spin–orbit coupling is 0.68 eV, against 0.79 eV without it. Its band edges weren't searched for again with spin–orbit coupling, so its gap with that may be too wide."]}, "run_times": {"relaxation_and_ground_state": ["The learned potential PET-OMat, first guess at the structure, which DFT may not use (11 atoms): 12 s on 4 vCPUs (Intel Xeon).", "Our DFT code, r²SCAN+rVV10 single point, 5 runs (11 atoms): from 19 s (32 k-points, light settings) to 48 s (3×3×3 k-mesh, spin-polarised) on 4 vCPUs (Intel Xeon), summing to 2.6 min.", "Our DFT code, r²SCAN+rVV10 single point, 10 runs (spin-polarised): from 9 s (22 atoms, 16 k-points, light settings) to 56 s (22 atoms, 50 k-points) on 16 vCPUs, summing to 4.1 min.", "Our DFT code, r²SCAN+rVV10 relaxation (11 atoms, 48 k-points, spin-polarised, 5 steps): 24 s on 16 vCPUs (Intel Xeon).", "Our DFT code, r²SCAN+rVV10 single point with band energies, 2 runs (11 atoms, 100 k-points, spin-polarised): 18 s (bands at 10 k-points) and 29 s (bands at 136 k-points) on 16 vCPUs (Intel Xeon)."]}}